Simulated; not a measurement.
{"formula": "C3H5NO3", "space_group": "P2_1/c", "property": "relaxed structure and formation energy", "method": {"name": "r²SCAN+rVV10", "program": "dft", "known_error": "On molecular and organic crystals with hydrogen in our tests, none with a Hubbard U, it put 14 formation energies 0.1 eV per atom below their measured enthalpies, and made volumes 5% too small, on average. Its competing phases and elements may have used any of our builds. Put on one zero, their energies agreed within 0.13 meV per atom in nine of ten, but about one magnetic run in fifty ended in another state."}, "notes": ["The hull is built from a list of measured and predicted phases of these elements, in the same method. Most of those were relaxed by a learned potential and then loosely by DFT, which in a few left the potential's cell as it was.", "The formation energy leaves out zero-point energy, which matters with so much hydrogen, and in our tests those of compounds rich in N–H bonds lay 0.06 to 0.19 eV per atom below their measured enthalpies.", "The cohesive energy is relative to free atoms, and not to free molecules.", "An organic compound can lie far above the hull and still keep, since its bonds change only over high barriers.", "The groups are judged by their atoms' distances, and leave out bonds to metals.", "A label such as C1 counts that element's sites, in the structure's order.", "The formation energy is relative to graphite, H₂ molecules, O₂ molecules and N₂ molecules.", "Our list of phases has no other structure of this formula, so none was compared.", "In a crystal of molecules, the gap in r²SCAN+rVV10 was typically 35 to 45% narrower than by G₀W₀ in our tests."], "structure": {"cell": {"a": 7.383, "b": 9.012, "c": 6.835, "beta": 116.94}, "sites": [["C", "4e", 0.0566, 0.1336, 0.1822], ["C", "4e", 0.161, 0.6644, 0.3728], ["C", "4e", 0.4128, 0.5831, 0.2647], ["H", "4e", 0.1546, 0.0322, 0.6957], ["H", "4e", 0.1753, 0.7215, 0.8284], ["H", "4e", 0.25, 0.6563, 0.5515], ["H", "4e", 0.2816, 0.213, 0.1401], ["H", "4e", 0.4582, 0.4984, 0.1804], ["O", "4e", 0.1352, 0.2406, 0.1138], ["O", "4e", 0.1468, 0.0211, 0.2739], ["O", "4e", 0.4804, 0.1939, 0.1463], ["N", "4e", 0.2358, 0.561, 0.2651]], "relaxed_in": "r²SCAN+rVV10", "before_relaxation": {"source": "a measured one from the Crystallography Open Database", "space_group": "P2_1/c", "cell": {"a": 7.438, "b": 9.165, "c": 7.1, "beta": 116.35}, "sites": [["C", "4e", 0.0599, 0.1305, 0.1882], ["C", "4e", 0.1557, 0.6629, 0.3631], ["C", "4e", 0.4077, 0.5795, 0.2613], ["H", "4e", 0.168, 0.021, 0.718], ["H", "4e", 0.171, 0.743, 0.821], ["H", "4e", 0.231, 0.656, 0.512], ["H", "4e", 0.284, 0.201, 0.147], ["H", "4e", 0.447, 0.504, 0.195], ["O", "4e", 0.1395, 0.2359, 0.1223], ["O", "4e", 0.1464, 0.0199, 0.2745], ["O", "4e", 0.4879, 0.1894, 0.159], ["N", "4e", 0.2322, 0.5586, 0.2632]]}}, "values": {"formation_energy_eV_per_atom": -0.651, "energy_above_hull_meV_per_atom": 153, "cohesive_energy_eV_per_atom": 4.66, "band_gap_eV": 5.15, "gap_is_direct": false, "least_direct_gap_eV": 5.19, "density_g_per_cm3": 1.69, "volume_Å3_per_atom": 8.45, "magnetic_order": "none", "covalent_groups_of_non_metals_per_formula_unit": {"C3H5NO3": 1}, "dimensions_of_bonding": 0, "is_polar": false, "nearest_neighbours_Å": {"H–N": 1.02, "H–O": 1.04, "C–H": 1.09, "C–O": 1.22}, "neighbours": {"C1": "2 O at 1.22 and 1.32 Å (124° apart) and 1 C at 1.50 Å", "C2": "2 H at 1.09 and 1.10 Å (107° apart), 1 N at 1.44 Å and 1 C at 1.50 Å (N–C–C 112°)", "C3": "1 H at 1.10 Å, 1 O at 1.25 Å and 1 N at 1.32 Å (O–C–N 122°)", "H1": "1 N at 1.02 Å, facing 1 O at 2.11 Å (N–H···O 152°)", "H2, H3 and H5": "1 C at 1.09 to 1.10 Å", "H4": "1 O at 1.04 Å, facing 1 O at 1.46 Å (O–H···O 170°)", "O1": "1 H at 1.04 Å and 1 C at 1.32 Å", "O2 and O3": "1 C at 1.22 to 1.25 Å", "N": "1 H at 1.02 Å and 2 C at 1.32 and 1.44 Å (C–N–C 121°)"}, "lowest_mixture_of_other_formulas": [{"formula": "NH4HCO3", "space_group": "Pccn", "share_of_atoms": 0.833, "formation_energy_eV_per_atom": -0.965, "structure_is_from": "the Materials Project"}, {"formula": "C", "share_of_atoms": 0.167}], "energy_above_that_mixture_meV_per_atom": 153}, "measured": ["The calculation began from the structure of COD 2203550 (doi:10.1107/S1600536804009122).", "Measured: volume 9.04 Å³/atom (105 K, diffraction)."], "notes_on_the_results": {"notes": ["DFT reaches this structure both by itself and after a learned potential has taken the relaxation's first steps. No distortion of lower symmetry was looked for, except any that an order of spins or orbitals brings, so the crystal may be unstable against one.", "Its volume ends 7% smaller than in the measured structure from which it began. The calculation leaves out thermal and zero-point expansion.", "The strongest bonds, judged by their lengths, form separate C₃H₅O₃N groups, and the shortest contact between those is H–O at 1.46 Å. Between atoms other than H it is O–O at 2.49 Å.", "The relaxed crystal is itself among the listed phases, and the Materials Project or the COD lists a sample in its space group.", "No moments survive from a start with parallel spins.", "The band gap is indirect, from a point near k = (0.05, 0, 0.24) to Γ. At their nearest, the two edges' k-points lie 0.28 Å⁻¹ apart. The least direct gap lies at a point near k = (0, 0, 0.11). Here k is in the reciprocal axes of the conventional cell."]}, "run_times": {"relaxation_and_ground_state": ["The learned potential PET-MAD, first guess at the structure, which DFT may not use (48 atoms): 95 s on 4 vCPUs (AMD EPYC).", "r²SCAN+rVV10 single point, 2 runs (48 atoms, 24 k-points, spin-polarised): 11 to 12 s each on 16 vCPUs (AMD EPYC).", "r²SCAN+rVV10 relaxation, 4 runs (48 atoms): from 14 s (90 k-points, 2 steps) to 31 s (24 k-points, 14 steps) on 16 vCPUs (AMD EPYC), summing to 76 s.", "r²SCAN+rVV10 single point with band energies, 3 runs (48 atoms, 24 k-points): from 8 s (bands at 10 k-points) to 16 s (bands at 71 k-points) on 16 vCPUs (AMD EPYC), summing to 34 s.", "Together these used 42 vCPU-minutes."]}}